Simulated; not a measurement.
{"formula": "La6CuAu", "space_group": "I4/mmm", "property": "Bader charges", "method": {"name": "r²SCAN, with Bader's analysis of the density", "program": "our DFT code", "known_error": "In our tests on over 100 crystals, our DFT code's and VASP's mean charges of an element differed by 0.01 e in the median, and by about 0.3 e at most, in perchlorates, where our DFT code's match a calculation with all the electrons."}, "notes": ["Sites are numbered by element in the order of the structure's list, and are given only where an element's atoms differ by 0.05 e or more.", "A Bader charge is not an oxidation state: in a salt it's usually smaller, and in an alloy it also counts how the atoms share the space.", "Our own script averages the atoms' charges, and gives any maximum of the density on a bond between two like atoms of a non-metal or metalloid to those atoms.", "Electrons between the atoms, as in an electride, count as an atom's unless the density has a maximum there.", "The values leave out spin–orbit coupling.", "The remaining notes are on the crystal's structure and ground state.", "r²SCAN can give a metal moments that are too large, or that the real one lacks, and can choose the wrong order."], "structure": {"cell": {"a": 5.359, "c": 17.744}, "sites": [["La", "4e", 0, 0, 0.2491], ["La", "8g", 0, 0.5, 0.1002], ["Cu", "2a", 0, 0, 0], ["Au", "2b", 0, 0, 0.5]], "relaxed_in": "r²SCAN", "starting_structure": "a calculated one from the Alexandria database"}, "values": {"mean_charges_e": {"La": 0.5, "Cu": -1.26, "Au": -1.77}, "charges_of_unlike_sites_e": {"La1": -0.04, "La2": 0.78}, "mean_basin_volumes_Å3": {"La": 32.5, "Cu": 26.9, "Au": 33.2}}, "ground_state": {"method": "r²SCAN", "program": "our DFT code", "energy_above_hull_meV_per_atom": 46, "magnetic_order": "antiferromagnetic"}, "run_times": {"this_property": ["Our DFT code, r²SCAN single point with Bader charges, 2 runs (8 atoms, 392 k-points, spin-polarised): 4.0 to 4.3 min each on 4 vCPUs."]}}